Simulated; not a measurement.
{"formula": "Ba2Si5N8", "space_group": "Pmn2_1", "property": "surface energy and band edges", "of": {"face": "(0 1 0)", "termination": "Si, with 2 N at 0.29 Å beneath it as cut"}, "method": {"name": "r²SCAN on a slab, with HSE06 for the band edges that are marked so", "program": "dft", "known_error": "In our tests on ten faces, ionisation energies were on average 0.4 eV off in HSE06 and 0.8 in r²SCAN, and up to 1.1 and 1.7 too low (MgO), and seven faces' affinities 0.3 and 0.4 eV off on average, and up to 0.9 and 1.2; the surface energy is untested."}, "notes": ["The band edges are the crystal's own, and leave out the face's states in the gap.", "The cut breaks 22.1 Ba–N (2.69 to 2.83 Å) and 7.4 Si–N (1.72 Å) bonds per nm², for the two new faces together.", "The slab is bare and stoichiometric. A learned potential (PET-OMat) chose its cut and starting positions, from which r²SCAN relaxed it, with its middle held. A reconstruction may have been missed.", "The remaining notes are on the crystal's structure and ground state.", "The gap in r²SCAN is typically 20 to 30% too narrow, by our tests."], "caution": "Some of these results are doubtful; see the notes after them.", "values": {"surface_energy_J_per_m2": 2.0, "ionisation_energy_eV": 3.94, "electron_affinity_eV": 0.6, "ionisation_energy_hse06_eV": 4.4, "electron_affinity_hse06_eV": 0.28, "gap_at_face_eV": 1.57, "filled_surface_states_above_valence_top_eV": 0.39, "empty_surface_states_below_conduction_bottom_eV": 1.38, "tensile_surface_stress_averaged_over_directions_N_per_m": 2.5, "outer_atoms_move_out_from_slab_middle_A": {"Si": -0.05}}, "structure": {"cell": {"a": 5.784, "b": 6.968, "c": 9.387}, "sites": [["Ba", "2a", 0, 0.1201, 0], ["Ba", "2a", 0, 0.1442, 0.3676], ["Si", "2a", 0, 0.5804, 0.9072], ["Si", "2a", 0, 0.6001, 0.4712], ["Si", "2a", 0, 0.9475, 0.6903], ["Si", "4b", 0.2493, 0.6639, 0.1887], ["N", "2a", 0, 0.4235, 0.6031], ["N", "2a", 0, 0.5818, 0.0973], ["N", "2a", 0, 0.8014, 0.8386], ["N", "2a", 0, 0.8242, 0.5327], ["N", "4b", 0.2383, 0.0947, 0.6982], ["N", "4b", 0.2469, 0.554, 0.3611]], "relaxed_in": "r²SCAN", "starting_structure": "a calculated one from the Materials Project", "slab": {"atoms": 90, "thickness_A": 20.9, "surface_cell": {"a": 5.78, "b": 9.39, "gamma": 90.0}}}, "ground_state": {"method": "r²SCAN", "program": "dft", "energy_above_hull_meV_per_atom": 0, "magnetic_order": "none"}, "notes_on_the_results": {"notes": ["Relaxing forms new N–N bonds of 1.56 Å.", "The face's states suggest that broken Si–N bonds are left dangling, and a face that rebonds can have a far lower energy and other band edges."]}, "run_times": {"this_property": ["The learned potential PET-OMat, first guess at the structure, which DFT may not use (30 atoms): 10 s on 4 vCPUs (Intel Xeon).", "The learned potential PET-OMat, screening and relaxations of candidate slabs, 4 runs (at most 128 atoms): from 3.2 min (1 face) to 12 min (13 faces) on 16 vCPUs (AMD EPYC), summing to 28 min.", "r²SCAN single point, 8 runs (cell with vacuum): from 14 s (60 atoms, 4 k-points) to 3.7 min (90 atoms, 80 k-points) on 16 vCPUs (AMD EPYC), summing to 10 min.", "r²SCAN single point, 3 runs: from 19 s (30 atoms, 36 k-points) to 43 s (60 atoms, 6 k-points, cell with vacuum) on 4 vCPUs (AMD EPYC), summing to 87 s.", "r²SCAN single point, 3 runs: from 23 s (30 atoms, 45 k-points) to 3.2 min (30 atoms, 560 k-points) on 4 vCPUs, summing to 4.5 min.", "r²SCAN single point (60 atoms, 80 k-points, cell with vacuum): 1.9 min on 16 vCPUs (AMD EPYC).", "r²SCAN relaxation in a fixed cell, 3 runs (60 atoms, cell with vacuum): from 41 s (9 k-points, 8 steps) to 1.7 min (6 k-points, 7 steps) on 16 vCPUs, summing to 3.5 min.", "r²SCAN relaxation in a fixed cell, 4 runs (cell with vacuum): from 24 s (60 atoms, 6 k-points, 7 steps) to 3.5 min (90 atoms, 42 k-points, 10 steps) on 16 vCPUs (AMD EPYC), summing to 5.3 min.", "HSE06 single point with band energies (30 atoms, 18 k-points, bands at 2 k-points): 20 s on 16 vCPUs (AMD EPYC).", "r²SCAN single point with band energies, 2 runs (30 atoms, bands at 1 k-point): 14 s (18 k-points) and 15 s (24 k-points) on 4 vCPUs (AMD EPYC).", "r²SCAN single point with band energies, 2 runs (90 atoms, cell with vacuum): 67 s (9 k-points, bands at 14 k-points) and 75 s (12 k-points, bands at 18 k-points) on 16 vCPUs (AMD EPYC).", "HSE06 single point, 3 runs (60 atoms, cell with vacuum): from 65 s (4 k-points) to 2.7 min (12 k-points) on 16 vCPUs (AMD EPYC), summing to 5.3 min.", "Together these used 16 vCPU-hours.", "These runs were for 3 cuts of its faces together."]}}